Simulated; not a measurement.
{"series": "GaN with n In on cation sites, in a cell of 48 formula units, as a film at +3% strain", "what_changes": "the number n", "about": "These values are gathered from the members' own records, and the series may have further members that aren't given here. A pair of members is compared in the methods that have both. The methods disagree on it if two put it in opposite orders, each by more than any stated margin, and it's otherwise too close to tell if one is within that margin. Signs are counted likewise. A percentage is null where the mean size is within the margin. Agreement between methods doesn't show that they're right.", "quantities": [{"quantity": "the wurtzite phase's gap, in eV", "methods_and_checks": ["DFT, from structures that the learned potential PET-MAD proposed. Each semilocal functional has its own relaxations, and any other method is a single point on those of r²SCAN+rVV10. A film is a bulk cell, strained from its own composition's stress-free wurtzite phase. The gap counts a defect's level. The nearest checks against measurements follow. The HSE06 gap, against AlScN, AlBN, AlYN and ZnMgO films: 12% off on 13 values (mark 10%); the changes are 39% off; 7 of 8 go the right way. This missed our marks."], "members": [{"member": "n = 0 (Ga48N48)", "r²SCAN+rVV10": 1.98, "r²SCAN": 1.97, "PBEsol": 1.52, "LDA": 1.76, "HSE06": 2.85, "G₀W₀@r²SCAN": 3.12}, {"member": "n = 4 (Ga44In4N48)", "r²SCAN+rVV10": 1.71, "r²SCAN": 1.7, "PBEsol": 1.28, "LDA": 1.5, "HSE06": 2.56}, {"member": "n = 8 (Ga40In8N48)", "r²SCAN+rVV10": 1.48, "r²SCAN": 1.47, "PBEsol": 1.07, "LDA": 1.27, "HSE06": 2.31}, {"member": "n = 16 (Ga32In16N48)", "r²SCAN+rVV10": 1.07, "r²SCAN": 1.06, "PBEsol": 0.69, "LDA": 0.87, "HSE06": 1.86}], "agreement": {"margin": 0.03, "all methods": {"on_each_member's_sign": {"agree": 4, "disagree": 0}, "on_each_pair's_order": {"agree": 6, "disagree": 0}}, "r²SCAN against r²SCAN+rVV10": {"on_each_member's_sign": {"agree": 4, "disagree": 0}, "on_each_pair's_order": {"agree": 6, "disagree": 0}, "mean_difference": -0.01, "mean_absolute_difference_as_percent_of_the_mean_size": 0.6, "mean_absolute_difference_in_changes_between_members_as_percent_of_their_mean_size": 0.0}, "PBEsol against r²SCAN+rVV10": {"on_each_member's_sign": {"agree": 4, "disagree": 0}, "on_each_pair's_order": {"agree": 6, "disagree": 0}, "mean_difference": -0.42, "mean_absolute_difference_as_percent_of_the_mean_size": 26.9, "mean_absolute_difference_in_changes_between_members_as_percent_of_their_mean_size": 8.8}, "LDA against r²SCAN+rVV10": {"on_each_member's_sign": {"agree": 4, "disagree": 0}, "on_each_pair's_order": {"agree": 6, "disagree": 0}, "mean_difference": -0.21, "mean_absolute_difference_as_percent_of_the_mean_size": 13.5, "mean_absolute_difference_in_changes_between_members_as_percent_of_their_mean_size": 2.0}, "HSE06 against r²SCAN+rVV10": {"on_each_member's_sign": {"agree": 4, "disagree": 0}, "on_each_pair's_order": {"agree": 6, "disagree": 0}, "mean_difference": 0.835, "mean_absolute_difference_as_percent_of_the_mean_size": 53.5, "mean_absolute_difference_in_changes_between_members_as_percent_of_their_mean_size": 8.8}}}, {"quantity": "the barrier to uniform reversal by the layered hexagonal structure, in meV per formula unit", "methods_and_checks": ["DFT, from structures that the learned potential PET-MAD proposed. Each semilocal functional has its own relaxations, and any other method is a single point on those of r²SCAN+rVV10. A film is a bulk cell, strained from its own composition's stress-free wurtzite phase. A barrier is its top over the starting state, so it leaves out the larger climb from any lower structure on the way. Barriers have no measured values. The nearest checks against measurements follow, for r²SCAN+rVV10. The steepest slope of a uniform reversal's energy against its polarisation, in stress-free cells, against alloy films' coercive fields: 4.0 times as large on 9 values (mark 50%). This missed our marks. In clamped AlScN it's 6 times. Films switch by nuclei and moving walls. That slope's relative changes, against those of coercive fields: the changes are 39% off; 12 of 14 go the right way. This met our marks."], "members": [{"member": "n = 0 (Ga48N48)", "r²SCAN+rVV10": 440.9, "r²SCAN": 444.0, "PBEsol": 421.0, "LDA": 438.9, "HSE06": 448.9, "RPA@r²SCAN": 447.3}, {"member": "n = 4 (Ga44In4N48)", "r²SCAN+rVV10": 425.3, "r²SCAN": 427.9, "PBEsol": 407.5, "LDA": 425.0, "HSE06": 434.0}, {"member": "n = 8 (Ga40In8N48)", "r²SCAN+rVV10": 412.1, "r²SCAN": 414.6, "PBEsol": 395.8, "LDA": 413.1, "HSE06": 421.7}, {"member": "n = 16 (Ga32In16N48)", "r²SCAN+rVV10": 379.2, "r²SCAN": 381.4, "PBEsol": 366.5, "LDA": 382.9, "HSE06": 391.0}], "agreement": {"margin": 2.0, "all methods": {"on_each_member's_sign": {"agree": 4, "disagree": 0}, "on_each_pair's_order": {"agree": 6, "disagree": 0}}, "r²SCAN against r²SCAN+rVV10": {"on_each_member's_sign": {"agree": 4, "disagree": 0}, "on_each_pair's_order": {"agree": 6, "disagree": 0}, "mean_difference": 2.6, "mean_absolute_difference_as_percent_of_the_mean_size": 0.6, "mean_absolute_difference_in_changes_between_members_as_percent_of_their_mean_size": 1.4}, "PBEsol against r²SCAN+rVV10": {"on_each_member's_sign": {"agree": 4, "disagree": 0}, "on_each_pair's_order": {"agree": 6, "disagree": 0}, "mean_difference": -16.7, "mean_absolute_difference_as_percent_of_the_mean_size": 4.0, "mean_absolute_difference_in_changes_between_members_as_percent_of_their_mean_size": 11.6}, "LDA against r²SCAN+rVV10": {"on_each_member's_sign": {"agree": 4, "disagree": 0}, "on_each_pair's_order": {"agree": 6, "disagree": 0}, "mean_difference": 0.6, "mean_absolute_difference_as_percent_of_the_mean_size": 0.4, "mean_absolute_difference_in_changes_between_members_as_percent_of_their_mean_size": 9.3}, "HSE06 against r²SCAN+rVV10": {"on_each_member's_sign": {"agree": 4, "disagree": 0}, "on_each_pair's_order": {"agree": 6, "disagree": 0}, "mean_difference": 9.52, "mean_absolute_difference_as_percent_of_the_mean_size": 2.3, "mean_absolute_difference_in_changes_between_members_as_percent_of_their_mean_size": 6.2}}}, {"quantity": "the barrier on the lowest free path found, in meV per formula unit", "methods_and_checks": ["DFT, from structures that the learned potential PET-MAD proposed. Each semilocal functional has its own relaxations, and any other method is a single point on those of r²SCAN+rVV10. A film is a bulk cell, strained from its own composition's stress-free wurtzite phase. A barrier is its top over the starting state, so it leaves out the larger climb from any lower structure on the way. On a free path the rows of atoms needn't reverse in step, so its barrier depends on the cell's size. The main method is r²SCAN+rVV10. The other methods have only the saddle that is highest in the main one. Barriers have no measured values. The nearest checks against measurements follow, for r²SCAN+rVV10. The steepest slope of a uniform reversal's energy against its polarisation, in stress-free cells, against alloy films' coercive fields: 4.0 times as large on 9 values (mark 50%). This missed our marks. In clamped AlScN it's 6 times. Films switch by nuclei and moving walls. That slope's relative changes, against those of coercive fields: the changes are 39% off; 12 of 14 go the right way. This met our marks."], "members": [{"member": "n = 0 (Ga48N48)", "r²SCAN+rVV10": 108.0, "r²SCAN": 103.0, "PBEsol": 101.2, "LDA": 107.8, "HSE06": 101.6}, {"member": "n = 4 (Ga44In4N48)", "r²SCAN+rVV10": 102.6, "r²SCAN": 98.0, "PBEsol": 96.3, "LDA": 102.6, "HSE06": 97.1}, {"member": "n = 8 (Ga40In8N48)", "r²SCAN+rVV10": 100.7, "r²SCAN": 96.0, "PBEsol": 94.3, "LDA": 100.6, "HSE06": 95.1}, {"member": "n = 16 (Ga32In16N48)", "r²SCAN+rVV10": 96.3, "r²SCAN": 91.0, "PBEsol": 89.8, "LDA": 96.0, "HSE06": 89.2}], "agreement": {"margin": 2.0, "all methods": {"on_each_member's_sign": {"agree": 4, "disagree": 0}, "on_each_pair's_order": {"agree": 5, "disagree": 0, "too_close_to_tell": 1}}, "r²SCAN against r²SCAN+rVV10": {"on_each_member's_sign": {"agree": 4, "disagree": 0}, "on_each_pair's_order": {"agree": 5, "disagree": 0, "too_close_to_tell": 1}, "mean_difference": -4.9, "mean_absolute_difference_as_percent_of_the_mean_size": 4.8, "mean_absolute_difference_in_changes_between_members_as_percent_of_their_mean_size": 6.5}, "PBEsol against r²SCAN+rVV10": {"on_each_member's_sign": {"agree": 4, "disagree": 0}, "on_each_pair's_order": {"agree": 5, "disagree": 0, "too_close_to_tell": 1}, "mean_difference": -6.5, "mean_absolute_difference_as_percent_of_the_mean_size": 6.4, "mean_absolute_difference_in_changes_between_members_as_percent_of_their_mean_size": 4.3}, "LDA against r²SCAN+rVV10": {"on_each_member's_sign": {"agree": 4, "disagree": 0}, "on_each_pair's_order": {"agree": 5, "disagree": 0, "too_close_to_tell": 1}, "mean_difference": -0.15, "mean_absolute_difference_as_percent_of_the_mean_size": 0.1, "mean_absolute_difference_in_changes_between_members_as_percent_of_their_mean_size": 2.7}, "HSE06 against r²SCAN+rVV10": {"on_each_member's_sign": {"agree": 4, "disagree": 0}, "on_each_pair's_order": {"agree": 5, "disagree": 0, "too_close_to_tell": 1}, "mean_difference": -6.15, "mean_absolute_difference_as_percent_of_the_mean_size": 6.0, "mean_absolute_difference_in_changes_between_members_as_percent_of_their_mean_size": 15.1}}}, {"quantity": "the polarisation that reverses by the layered hexagonal structure, in μC/cm²", "methods_and_checks": ["DFT, from structures that the learned potential PET-MAD proposed. Each semilocal functional has its own relaxations, and any other method is a single point on those of r²SCAN+rVV10. A film is a bulk cell, strained from its own composition's stress-free wurtzite phase. The nearest checks against measurements follow, for r²SCAN+rVV10. The polarisation, against the remanent one of AlScN, AlBN, AlYN, AlGdN, GaScN and ZnMgO films: 7% off on 15 values (mark 10%); the changes are 37% off; 6 of 6 go the right way. This met our marks."], "members": [{"member": "n = 0 (Ga48N48)", "r²SCAN+rVV10": 123.4, "r²SCAN": 122.9, "PBEsol": 123.0, "LDA": 125.5}, {"member": "n = 4 (Ga44In4N48)", "r²SCAN+rVV10": 120.5, "r²SCAN": 120.2, "PBEsol": 120.4, "LDA": 122.6}, {"member": "n = 8 (Ga40In8N48)", "r²SCAN+rVV10": 117.7, "r²SCAN": 117.4, "PBEsol": 117.7, "LDA": 119.9}, {"member": "n = 16 (Ga32In16N48)", "r²SCAN+rVV10": 112.5, "r²SCAN": 112.3, "PBEsol": 112.8, "LDA": 114.9}], "agreement": {"margin": 0.3, "all methods": {"on_each_member's_sign": {"agree": 4, "disagree": 0}, "on_each_pair's_order": {"agree": 6, "disagree": 0}}, "r²SCAN against r²SCAN+rVV10": {"on_each_member's_sign": {"agree": 4, "disagree": 0}, "on_each_pair's_order": {"agree": 6, "disagree": 0}, "mean_difference": -0.325, "mean_absolute_difference_as_percent_of_the_mean_size": 0.3, "mean_absolute_difference_in_changes_between_members_as_percent_of_their_mean_size": 2.5}, "PBEsol against r²SCAN+rVV10": {"on_each_member's_sign": {"agree": 4, "disagree": 0}, "on_each_pair's_order": {"agree": 6, "disagree": 0}, "mean_difference": -0.05, "mean_absolute_difference_as_percent_of_the_mean_size": 0.2, "mean_absolute_difference_in_changes_between_members_as_percent_of_their_mean_size": 6.2}, "LDA against r²SCAN+rVV10": {"on_each_member's_sign": {"agree": 4, "disagree": 0}, "on_each_pair's_order": {"agree": 6, "disagree": 0}, "mean_difference": 2.2, "mean_absolute_difference_as_percent_of_the_mean_size": 1.9, "mean_absolute_difference_in_changes_between_members_as_percent_of_their_mean_size": 2.8}}}]}